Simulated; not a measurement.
{"material": "amorphous SiO₂/largely crystalline HfO₂ with an oxide layer of 50% Ba and 50% Ta", "family": "dipole layers between amorphous silica and largely crystalline hafnia", "design": {"dopant": "Ta", "codopant": "Ba", "share": 50}, "added_cations_1e14_per_cm2": {"Ba": 3.63, "Ta": 3.63}, "method": "Learned potentials made this structure. NEP89 quenched the two films, and PET-MAD relaxed them, and then, with every mass set to 25 u, melted the middle of the stack at 5000 K, held it at 3200 K for 4.5 ps, cooled it to 1400 K in 9 ps and then to 100 K, and relaxed it. r²SCAN at 500 eV (PAW, Γ point, dipole correction) then relaxed it for up to 12 steps, towards 0.12 eV/Å. Atoms tagged 0 stayed where the potentials put them, and those tagged 2 moved as one body. The undoped stacks' and crystalline oxides' values were calculated beforehand in the DFT code, with the same PAW files. A threshold shift is the vacuum step of a blank, which is the same stack with a layer of HfO₂, less this stack's.", "check_against_measurements": "This method missed its check: for six elements, differences between mean shifts were 0.32 V off, where 0.25 was allowed and predicting no change gives 0.44. That supports a large change's direction, and not its size. The other quantities are unchecked. No measured shift was compared for Ba.", "limits": "There is no silicon channel, gate metal or fixed charge, and the layer was put at the interface by hand. The potentials have no explicit long-range electrostatics. PET-MAD's energies favour large dipoles more than r²SCAN's do, so it probably exaggerates differences between layers. The slab's free faces can set its gap. The melt's height is fixed by an assumed volume for each oxide, which the added thickness mostly repeats.", "note": "This is one small glass. Its step scatters from glass to glass by 0.6 to 1.2 V, depending on the layer, so only the mean of many is a prediction. A state's shares are as the DFT code divides it among the atoms, and another division would give other shares.", "zero_of_the_shifts": "The blank only adds HfO₂ to HfO₂, which should shift nothing, yet its vacuum step lies 0.26 ± 0.05 V from that of the stack with no layer, for an unknown cause. So the zero of these shifts is unsure by about that much, and those from the blank were mostly more negative than the measured ones.", "threshold_shift_of_all_cells_V": {"mean": -0.731, "standard_error": 0.082, "cells": 128, "mean_from_the_stack_with_no_layer": -0.466}, "r2SCAN": {"vacuum_step_hafnia_less_silica_eV": -0.063, "slab_gap_eV": 4.144, "highest_filled_state_shares": {"Si": 0.0, "O": 0.94, "Hf": 0.02, "Ba": 0.02, "Ta": 0.02}, "lowest_empty_state_shares": {"Si": 0.24, "O": 0.68, "Hf": 0.0, "Ba": 0.07, "Ta": 0.01}, "threshold_shift_V": -1.341, "largest_force_left_eV_per_angstrom": 1.764, "dopants": {"Ba": {"effective_coordination_number": 4.53, "oxygen_bond_angstrom": 2.628, "share_of_its_oxygens_on_Si": 0.25, "share_of_its_oxygens_on_Hf": 0.56}, "Ta": {"effective_coordination_number": 4.83, "oxygen_bond_angstrom": 1.942, "share_of_its_oxygens_on_Si": 0.0, "share_of_its_oxygens_on_Hf": 0.65}}, "Si_O_Si_bridges": 47, "oxygens_on_one_Si": 2, "O_O_bonds": 0}, "structure_from_the_learned_potentials": {"cell_angstrom": [10.5, 10.5, 30.0], "elements": "Si O Si O O Si Si O Si O O O O Si O Si O O O O Si O Si O O Si Si Si O O O O Si O O Si O O O Si O O O Si O Si O O O O O O O Si Si O O O O O O O Si Si Si O Si O O Si O O O Hf O O O Hf Hf O Hf O O O O O O O O O O Hf O O O Hf O O O Hf O O O O O Hf O O O Hf O Hf O Hf Hf O Hf O O O O O Hf Hf O Hf Hf O O O Hf O Hf Hf O O Hf O O O Hf O Hf Hf O O Ba Ta O O O O O Ta O Ba O O O O O Ba O Ta Ta Ba", "tags": "0000110001101111111110100001111010101101010011010100110011100000000011001221112122121221222111111121221122212212212212111222111122122112212221111111111111111111111111", "positions_angstrom": [[4.75, 7.036, 8.786], [2.42, 5.132, 6.04], [0.911, 1.338, 6.305], [9.968, 1.146, 5.536], [8.633, 2.995, 10.945], [7.353, 5.653, 9.424], [4.015, 5.354, 6.418], [6.361, 6.863, 8.996], [9.177, 10.267, 5.969], [10.319, 8.154, 10.087], [3.84, 2.194, 11.656], [8.077, 5.046, 8.139], [2.278, 3.981, 13.058], [3.504, 0.871, 10.769], [6.428, 4.655, 10.308], [0.266, 8.294, 11.652], [2.95, 4.41, 10.484], [9.641, 7.337, 12.457], [4.39, 0.877, 9.408], [2.206, 8.776, 9.423], [1.679, 4.665, 9.548], [4.184, 5.686, 8.027], [3.043, 8.484, 10.78], [8.884, 2.545, 8.251], [4.571, 6.675, 5.63], [6.017, 2.934, 6.393], [1.333, 4.062, 6.634], [7.481, 1.951, 11.44], [9.185, 9.424, 18.732], [7.313, 5.67, 12.598], [3.788, 9.82, 11.38], [9.097, 10.41, 7.609], [10.074, 3.426, 11.509], [2.568, 8.235, 5.649], [1.885, 0.821, 10.604], [8.727, 3.839, 7.278], [7.838, 0.805, 12.457], [6.845, 1.293, 10.062], [7.56, 3.459, 6.188], [8.837, 5.948, 11.998], [10.188, 4.301, 6.64], [6.597, 3.023, 12.359], [1.618, 2.688, 5.799], [0.97, 7.788, 9.002], [1.381, 6.237, 9.228], [0.409, 0.73, 11.251], [4.386, 8.223, 7.726], [0.106, 9.85, 12.084], [6.209, 0.022, 7.645], [9.826, 0.72, 10.034], [0.701, 8.116, 7.467], [10.209, 9.089, 5.449], [0.381, 4.025, 10.271], [3.373, 3.791, 11.954], [6.171, 10.5, 6.015], [0.667, 1.459, 7.905], [8.558, 6.148, 10.418], [4.71, 4.713, 12.339], [4.181, 7.406, 10.294], [5.818, 1.536, 5.554], [7.659, 10.104, 5.439], [1.819, 3.884, 8.155], [4.148, 8.184, 6.103], [5.887, 1.155, 8.755], [1.2, 8.951, 6.163], [4.926, 4.071, 6.0], [9.696, 1.158, 8.495], [5.078, 9.391, 5.514], [9.784, 4.718, 12.507], [6.24, 4.545, 11.921], [1.77, 10.483, 6.175], [5.759, 2.565, 7.964], [3.963, 2.284, 18.815], [4.308, 2.471, 24.137], [0.308, 9.475, 22.548], [6.702, 4.268, 20.846], [2.228, 9.746, 14.797], [5.256, 9.51, 20.504], [6.974, 7.721, 23.034], [7.625, 0.424, 17.086], [4.311, 5.97, 24.136], [3.165, 0.722, 24.558], [9.256, 5.955, 18.86], [5.607, 7.72, 24.506], [1.77, 5.904, 18.92], [0.31, 5.973, 22.548], [5.558, 9.474, 22.55], [6.722, 5.955, 18.927], [0.355, 4.221, 24.503], [8.084, 2.471, 22.745], [8.086, 5.972, 22.743], [2.793, 4.034, 18.633], [6.727, 7.675, 20.891], [9.438, 2.504, 18.388], [2.045, 0.814, 17.17], [5.304, 6.089, 20.447], [4.118, 4.47, 17.121], [6.637, 9.446, 19.062], [8.414, 4.222, 24.556], [0.214, 5.916, 20.365], [5.556, 2.473, 22.55], [3.166, 7.722, 24.558], [1.405, 2.412, 19.012], [1.453, 7.695, 20.826], [0.305, 2.47, 22.545], [9.56, 2.47, 24.133], [3.164, 4.222, 24.561], [1.449, 0.68, 20.91], [5.606, 4.22, 24.506], [9.562, 9.471, 24.136], [6.687, 0.715, 20.898], [9.559, 5.97, 24.133], [0.358, 0.723, 24.505], [7.96, 4.247, 19.065], [1.723, 4.222, 23.032], [2.836, 9.472, 22.746], [2.724, 0.696, 19.263], [5.558, 5.971, 22.549], [1.393, 9.452, 18.931], [7.102, 4.362, 17.045], [1.414, 4.198, 20.898], [8.416, 0.724, 24.56], [4.31, 9.472, 24.135], [6.973, 0.722, 23.035], [9.477, 7.724, 20.658], [0.048, 9.456, 20.411], [8.041, 7.682, 19.214], [6.839, 2.448, 19.03], [2.833, 2.472, 22.747], [2.837, 5.971, 22.746], [5.314, 2.517, 20.386], [5.606, 0.723, 24.507], [1.723, 0.721, 23.031], [2.744, 7.767, 19.084], [10.224, 0.381, 16.445], [8.085, 9.472, 22.752], [1.725, 7.722, 23.032], [4.177, 0.762, 20.771], [8.416, 7.719, 24.56], [0.357, 7.723, 24.504], [6.972, 4.222, 23.032], [9.395, 4.128, 20.545], [7.859, 0.636, 19.137], [0.059, 2.507, 20.498], [9.421, 0.767, 20.487], [10.076, 2.99, 15.646], [7.145, 9.026, 12.609], [1.458, 9.554, 16.365], [1.65, 3.652, 16.941], [7.824, 9.467, 14.856], [0.203, 2.074, 12.151], [4.217, 4.386, 20.183], [3.949, 9.577, 18.882], [0.405, 2.167, 17.094], [7.728, 7.953, 17.171], [7.704, 2.337, 15.354], [4.114, 7.745, 20.722], [5.541, 6.661, 15.732], [10.387, 8.401, 16.063], [2.616, 8.181, 17.03], [1.862, 7.89, 11.804], [5.198, 9.074, 16.642], [4.508, 6.722, 18.475], [5.596, 5.589, 17.172], [8.75, 9.373, 16.457], [1.233, 5.08, 14.98]]}, "structure_after_r2SCAN": {"cell_angstrom": [10.5, 10.5, 30.0], "elements": "Si O Si O O Si Si O Si O O O O Si O Si O O O O Si O Si O O Si Si Si O O O O Si O O Si O O O Si O O O Si O Si O O O O O O O Si Si O O O O O O O Si Si Si O Si O O Si O O O Hf O O O Hf Hf O Hf O O O O O O O O O O Hf O O O Hf O O O Hf O O O O O Hf O O O Hf O Hf O Hf Hf O Hf O O O O O Hf Hf O Hf Hf O O O Hf O Hf Hf O O Hf O O O Hf O Hf Hf O O Ba Ta O O O O O Ta O Ba O O O O O Ba O Ta Ta Ba", "tags": "0000110001101111111110100001111010101101010011010100110011100000000011001221112122121221222111111121221122212212212212111222111122122112212221111111111111111111111111", "positions_angstrom": [[4.75, 7.036, 8.786], [2.42, 5.132, 6.04], [0.911, 1.338, 6.305], [9.968, 1.146, 5.536], [8.65, 2.903, 10.994], [7.346, 5.626, 9.446], [4.015, 5.354, 6.418], [6.361, 6.863, 8.996], [9.177, 10.267, 5.969], [10.406, 8.14, 10.184], [3.809, 2.166, 11.64], [8.077, 5.046, 8.139], [2.173, 3.935, 12.926], [3.474, 0.873, 10.732], [6.412, 4.609, 10.277], [0.359, 8.251, 11.815], [2.974, 4.396, 10.42], [9.651, 7.281, 12.454], [4.401, 0.874, 9.393], [2.25, 8.75, 9.357], [1.659, 4.662, 9.554], [4.184, 5.686, 8.027], [3.057, 8.482, 10.736], [8.884, 2.545, 8.251], [4.571, 6.675, 5.63], [6.017, 2.934, 6.393], [1.333, 4.062, 6.634], [7.48, 1.857, 11.428], [7.945, 8.265, 18.158], [7.308, 5.534, 12.587], [3.776, 9.831, 11.345], [9.097, 10.41, 7.609], [10.093, 3.386, 11.532], [2.568, 8.235, 5.649], [1.872, 0.808, 10.5], [8.727, 3.839, 7.278], [7.659, 0.612, 12.375], [6.915, 1.216, 9.985], [7.56, 3.459, 6.188], [8.83, 5.903, 12.06], [10.188, 4.301, 6.64], [6.528, 2.9, 12.262], [1.618, 2.688, 5.799], [0.97, 7.788, 9.002], [1.368, 6.224, 9.181], [0.424, 0.697, 11.223], [4.386, 8.223, 7.726], [0.165, 9.85, 12.062], [6.209, 0.022, 7.645], [9.806, 0.683, 10.018], [0.701, 8.116, 7.467], [10.209, 9.089, 5.449], [0.364, 4.002, 10.262], [3.348, 3.783, 11.912], [6.171, 10.5, 6.015], [0.667, 1.459, 7.905], [8.516, 6.145, 10.457], [4.704, 4.646, 12.309], [4.23, 7.425, 10.284], [5.818, 1.536, 5.554], [7.659, 10.104, 5.439], [1.819, 3.884, 8.155], [4.148, 8.184, 6.103], [5.887, 1.155, 8.755], [1.2, 8.951, 6.163], [4.926, 4.071, 6.0], [9.696, 1.158, 8.495], [5.078, 9.391, 5.514], [9.79, 4.667, 12.51], [6.233, 4.457, 11.905], [1.77, 10.483, 6.175], [5.759, 2.565, 7.964], [2.685, 1.192, 18.233], [3.101, 1.316, 23.487], [-0.899, 8.32, 21.898], [5.503, 3.106, 20.188], [0.696, 8.418, 14.014], [4.049, 8.366, 19.866], [5.767, 6.566, 22.384], [6.399, -0.786, 16.397], [3.104, 4.815, 23.486], [1.958, -0.433, 23.908], [7.995, 4.794, 18.214], [4.4, 6.565, 23.856], [0.522, 4.831, 18.278], [-0.897, 4.818, 21.898], [4.352, 8.319, 21.9], [5.486, 4.811, 18.284], [-0.852, 3.066, 23.853], [6.877, 1.316, 22.095], [6.88, 4.817, 22.093], [1.41, 2.862, 18.252], [5.523, 6.538, 20.228], [8.18, 1.367, 17.711], [0.913, -0.328, 16.455], [4.085, 4.968, 19.833], [2.701, 3.425, 16.635], [5.398, 8.286, 18.386], [7.208, 3.067, 23.906], [-1.041, 4.79, 19.712], [4.349, 1.318, 21.9], [1.96, 6.567, 23.908], [0.15, 1.163, 18.419], [0.228, 6.576, 20.191], [-0.902, 1.315, 21.895], [8.353, 1.315, 23.483], [1.957, 3.067, 23.911], [0.232, -0.516, 20.267], [4.399, 3.065, 23.856], [8.356, 8.316, 23.486], [5.479, -0.444, 20.232], [8.352, 4.815, 23.483], [-0.849, -0.432, 23.855], [6.712, 3.1, 18.431], [0.516, 3.067, 22.382], [1.63, 8.317, 22.096], [1.516, -0.457, 18.625], [4.352, 4.816, 21.899], [0.166, 8.309, 18.247], [5.757, 3.228, 16.424], [0.249, 3.036, 20.163], [7.21, -0.432, 23.91], [3.103, 8.317, 23.485], [5.766, -0.433, 22.385], [8.253, 6.548, 20.007], [-1.179, 8.3, 19.772], [6.817, 6.538, 18.542], [5.589, 1.276, 18.352], [1.627, 1.317, 22.097], [1.63, 4.816, 22.096], [4.103, 1.366, 19.75], [4.4, -0.432, 23.857], [0.516, -0.434, 22.381], [1.533, 6.658, 18.5], [9.046, -0.898, 16.073], [6.878, 8.317, 22.102], [0.518, 6.566, 22.382], [2.964, -0.386, 20.122], [7.209, 6.564, 23.91], [-0.85, 6.568, 23.854], [5.766, 3.066, 22.382], [8.193, 2.986, 19.89], [6.632, -0.539, 18.468], [-1.21, 1.321, 19.873], [8.179, -0.378, 19.845], [8.892, 1.582, 14.935], [7.265, 8.88, 11.583], [0.215, 8.396, 15.761], [0.281, 2.627, 16.489], [6.944, 8.486, 13.993], [0.239, 2.026, 12.132], [3.009, 3.259, 19.6], [2.733, 8.431, 18.235], [-0.783, 1.029, 16.458], [6.49, 6.845, 16.454], [6.458, 1.305, 14.847], [2.886, 6.619, 20.136], [4.014, 5.504, 15.173], [9.207, 7.165, 15.56], [1.456, 7.037, 16.383], [1.962, 7.834, 11.757], [4.024, 7.958, 16.02], [3.286, 5.634, 17.906], [4.254, 4.444, 16.621], [7.559, 8.241, 15.73], [0.991, 4.697, 14.996]]}, "run_times": ["melt and quench of 2 cells with the learned potential PET-MAD, 64 runs (166 atoms): 1,967 to 9,373 s each on 4 vCPUs (AMD EPYC, Intel Xeon).", "r²SCAN relaxation, 128 runs (166 atoms): 128 to 1,095 s each on 16 vCPUs (AMD EPYC, Intel Xeon).", "HSE06 single point, 4 runs (166 atoms): 546 to 1,048 s each on 16 vCPUs (AMD EPYC, Intel Xeon)."]}